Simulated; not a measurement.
{"formula": "PbSe", "space_group": "Fm-3m", "property": "a dopant's or impurity's charge states, levels and formation energy", "of": {"defect": "Pd on Pb's site"}, "series": ["Guests on Pb's site in PbSe (Fm-3m)", "Pd on Pb's site in different crystals"], "results": {"r²SCAN+rVV10": {"method": {"name": "r²SCAN+rVV10 supercell at one k-point, searched from several starting structures in PBEsol, corrected for its size, and set against HSE06's band edges", "program": "VASP 6.6.1 for the supercells and the alignment of the band edges, and our DFT code for the host's permittivities, gap in HSE06 and competing phases, with our own scripts for the search, the relaxations and the size correction", "known_error": "As it's run here, against 33 measured levels of 4d and 5d metals on a site (21 in Si or Ge), this method was 0.18 eV off on average, or 14% of the gap (35% at worst), and mostly too high, where guessing mid-gap is 26% off. Any that it didn't find in the gap (5) count as at its edge. That passed our mark. For impurities of all sorts it missed our pass mark in Ge, since it lacked over a fifth of the levels and it often mistook the change from one guest to another: 29 levels were 24% of the gap off on average, and mostly too high. The tests of the method as it's run here weren't blind: the calculation, and our rules for which values count, were refined after results on those cases had been seen, though nothing was fitted to them. Formation energies were checked only for 8 interstitial 3d metals in Si, and were 0.43 eV (16%) from measured ones on average, and mostly too low.", "formation_energies": "They are VASP's, and aren't shifted to our DFT code's, since no repeat in that code gave one. Only one of the host's elements is set by our DFT code's formation energy of the host. VASP's PAW files here are lighter, and on 247 binary compounds such files' formation energies differed from our DFT code's by 2% on average, but by up to 0.6 eV an ion in oxides."}, "values": {"stable_charges": null, "transition_levels": null, "formation_energy_with_fermi_level_at_valence_band_top_eV": null, "formation_energy_with_fermi_level_in_mid_gap_eV": null}}, "HSE06": {"method": {"name": "HSE06 supercell at one k-point, with the atoms relaxed from where r²SCAN+rVV10 left them after a search in PBEsol, and corrected for its size", "program": "Our DFT code, after the semilocal runs in VASP 6.6.1, with our own scripts for the search, the relaxations and the size correction", "known_error": "As it's run here, against 33 measured levels of 4d and 5d metals on a site (21 in Si or Ge), this method was 0.12 eV off on average, or 10% of the gap (32% at worst), and mostly too high, where guessing mid-gap is 26% off. Any that it didn't find in the gap (6) count as at its edge. That passed our mark. For impurities of all sorts it missed our pass mark in Ge, since it lacked over a fifth of the levels and it often mistook the change from one guest to another: 30 levels were 24% of the gap off on average, and mostly too high. The tests of the method as it's run here weren't blind: the calculation, and our rules for which values count, were refined after results on those cases had been seen, though nothing was fitted to them."}, "values": {"stable_charges": null, "transition_levels": null}}, "DD-RSH-CAM": {"method": {"name": "DD-RSH-CAM supercell at one k-point, with the atoms relaxed from where r²SCAN+rVV10 left them after a search in PBEsol, and corrected for its size", "program": "Our DFT code, after the semilocal runs in VASP 6.6.1, with our own scripts for the search, the relaxations and the size correction", "known_error": "As it's run here, against 31 measured levels of 4d and 5d metals on a site (21 in Si or Ge), this method was 0.17 eV off on average, or 13% of the gap (32% at worst), and mostly too high, where guessing mid-gap is 25% off. Any that it didn't find in the gap (6) count as at its edge. That passed our mark. It gave no value for 2 more. For impurities of all sorts it missed our pass mark in Ge, since it lacked over a fifth of the levels and it often mistook the change from one guest to another: 30 levels were 23% of the gap off on average, and mostly too high. The tests of the method as it's run here weren't blind: the calculation, and our rules for which values count, were refined after results on those cases had been seen, though nothing was fitted to them."}, "values": {"stable_charges": null, "transition_levels": null}}}, "explaining_quantities": {"about": "These are for the first supercell, and the charges that came out stable, except those whose energy is only an estimate. Each functional relaxes from the last one's structure, and stops once it's predicted to gain under 8 meV more (16 in r²SCAN, after its first step), so distances may be a few hundredths of an Å off its own minimum, or still the last one's. One k-point can split bonds that should be equal, by as much as 6% for a soft centre in a narrow gap, and so a splitting of that size doesn't show a real distortion. A guest's move off its site may be false too. Orbitals are Kohn–Sham ones at the supercell's one k-point, which misses the band edges, and count from that functional's own valence-band top with no correction for the cell's charge, so they aren't transition levels. The nearest atoms needn't all be bonded.", "host_band_edges_on_r²SCAN+rVV10's_structure_with_the_mean_potentials_aligned": {"r²SCAN+rVV10": {"valence_band_top_eV": 0.0, "conduction_band_bottom_eV": 0.57}, "HSE06": {"valence_band_top_eV": -0.12, "conduction_band_bottom_eV": 0.6}}, "r²SCAN+rVV10": {"moments_and_shares": "within VASP's atomic spheres", "nearest_atoms_of_the_replaced_atom_Å": {"Se": [3.07, 3.07, 3.07, 3.07, 3.07, 3.07]}, "by_charge": {"0": {"is_settled": false, "nearest_atoms_Å": {"Se": [2.57, 2.58, 2.58, 2.58, 3.2, 3.21]}, "guest_off_its_site_Å": 0.01, "largest_move_of_a_host_atom_Å": 0.5, "the_cell's_moment_μB": 0, "highest_filled_orbital": {"eV": -0.24, "percent_on_the_guest": 16}, "lowest_empty_orbital": {"eV": 0.42, "percent_on_the_guest": 44}}, "-2": {"is_settled": false, "nearest_atoms_Å": {"Se": [2.54, 2.57, 2.62], "Pb": [2.96, 2.98, 3.21]}, "guest_off_its_site_Å": 1.6, "largest_move_of_a_host_atom_Å": 0.19, "the_cell's_moment_μB": 0, "highest_filled_orbital": {"eV": -0.23, "percent_on_the_guest": 43}, "lowest_empty_orbital": {"eV": 0.94, "percent_on_the_guest": 5}}}}, "HSE06": {"moments_and_shares": "Hirshfeld's and Voronoi's, in our DFT code", "nearest_atoms_of_the_replaced_atom_Å": {"Se": [3.07, 3.07, 3.07, 3.07, 3.07, 3.07]}, "by_charge": {"0": {"is_settled": false, "nearest_atoms_Å": {"Se": [2.54, 2.55, 2.55, 2.55, 3.23, 3.23]}, "guest_off_its_site_Å": 0.01, "largest_move_of_a_host_atom_Å": 0.54, "the_cell's_moment_μB": 0, "highest_filled_orbital": {"eV": -0.32, "percent_on_the_guest": 2}, "lowest_empty_orbital": {"eV": 0.85, "percent_on_the_guest": 25}}, "-2": {"is_settled": false, "nearest_atoms_Å": {"Se": [2.53, 2.57, 2.62], "Pb": [2.93, 2.96, 3.19]}, "guest_off_its_site_Å": 1.62, "largest_move_of_a_host_atom_Å": 0.19, "the_cell's_moment_μB": 0, "highest_filled_orbital": {"eV": -0.35, "percent_on_the_guest": 6}, "lowest_empty_orbital": {"eV": 1.12, "percent_on_the_guest": 2}}}}, "DD-RSH-CAM": {"moments_and_shares": "Hirshfeld's and Voronoi's, in our DFT code", "nearest_atoms_of_the_replaced_atom_Å": {"Se": [3.07, 3.07, 3.07, 3.07, 3.07, 3.07]}, "by_charge": {"0": {"is_settled": false, "nearest_atoms_Å": {"Se": [2.56, 2.56, 2.56, 2.56, 3.22, 3.22]}, "guest_off_its_site_Å": 0.01, "largest_move_of_a_host_atom_Å": 0.52, "the_cell's_moment_μB": 0, "highest_filled_orbital": {"eV": -0.35, "percent_on_the_guest": 1}, "lowest_empty_orbital": {"eV": 0.69, "percent_on_the_guest": 25}}, "-2": {"is_settled": false, "nearest_atoms_Å": {"Se": [2.54, 2.57, 2.63], "Pb": [2.95, 2.98, 3.21]}, "guest_off_its_site_Å": 1.61, "largest_move_of_a_host_atom_Å": 0.18, "the_cell's_moment_μB": 0, "highest_filled_orbital": {"percent_on_the_guest": 3}, "lowest_empty_orbital": {"eV": 0.94, "percent_on_the_guest": 2}}}}}, "structure": {"host": {"relaxed_in": "r²SCAN+rVV10", "relaxed_by": "our DFT code", "cell": {"a": 6.141}, "sites": [["Pb", "4a", 0, 0, 0], ["Se", "4b", 0.5, 0.5, 0.5]], "starting_structure": "a measured one from the Crystallography Open Database"}, "defect_in_r²SCAN+rVV10": {"supercell_vectors_Å": [[9.211, 0.0, -9.211], [0.0, 9.211, -9.211], [9.211, 9.211, 0.0]], "the_16_nearest_atoms_from_the_guest_by_charge_Å": {"0, not settled": [["Se", 0.01, 0.01, 2.57], ["Se", -2.58, 0.0, -0.02], ["Se", 2.58, 0.01, 0.01], ["Se", -0.02, 0.0, -2.58], ["Se", 0.0, 3.2, 0.0], ["Se", -0.01, -3.21, 0.0], ["Pb", -3.03, 0.01, -3.02], ["Pb", 3.03, 0.01, 3.03], ["Pb", 0.01, -3.06, 3.0], ["Pb", 3.0, -3.06, 0.01], ["Pb", -3.0, -3.06, 0.0], ["Pb", 0.0, -3.06, -3.0], ["Pb", 0.0, 3.07, -3.0], ["Pb", -3.0, 3.07, 0.0], ["Pb", 3.01, 3.07, 0.01], ["Pb", 0.01, 3.07, 3.02]], "-2, not settled": [["Se", 2.16, -0.92, 0.97], ["Se", -1.05, -0.88, -2.18], ["Se", -1.03, 2.21, 0.97], ["Pb", 1.93, -0.81, -2.09], ["Pb", 1.94, 2.12, 0.79], ["Pb", -1.03, 2.14, -2.16], ["Se", 2.16, 2.28, -2.21], ["Se", -0.98, -4.0, 0.93], ["Se", -1.0, -0.86, 4.04], ["Se", -4.1, -0.87, 0.92], ["Pb", 1.94, -3.93, 0.82], ["Pb", 1.97, -0.85, 3.92], ["Pb", -1.07, 2.14, 3.9], ["Pb", -1.06, -3.9, -2.18], ["Pb", -4.09, 2.14, 0.84], ["Pb", -4.09, -0.84, -2.17]]}}}, "notes": {"on all the methods": ["Charges from +2 to −2 were calculated, in a supercell of 54 atoms whose images lie 13.0 Å apart. There, at one mean-value k-point, away from Γ, VASP relaxed 17 defect structures with PBEsol, and then, with r²SCAN+rVV10, the best at each charge that the defect held. A relaxation stops, often at its first step in the second functional, once it is predicted to gain under 4 meV more in the first or 8 meV in the second (16 after its first step), and that gain is counted. One that runs out of steps may have up to 50 meV left. The size correction (after Kumagai and Oba) uses a static permittivity of over 200.", "An electron that might trap itself beside it wasn't sought.", "Only the nearest neighbours are listed, so longer bonds may be left out.", "Every value leaves out spin–orbit coupling, which in r²SCAN+rVV10 narrows the host's gap by 0.54 eV (95%).", "The host was relaxed with its symmetry kept. On a coarser k-mesh that both codes took, VASP's gap with the supercell's PAW files differs from our DFT code's in HSE06 by +0.020 eV (+2.7%), and in DD-RSH-CAM by +0.061 eV (+11.4%). The conduction-band bottom is set by our DFT code's gap, so depths below it from VASP's cells would change by as much against VASP's own.", "DD-RSH-CAM's share of exact exchange comes from the electronic permittivity in r²SCAN, and wasn't made self-consistent. Fitted to the screening in the random-phase approximation on r²SCAN's bands, its inverse range is 1.19 Å⁻¹.", "Spin–orbit coupling closes the host's gap in r²SCAN, or nearly does, and may invert its bands, so that gap's change may understate how far the edges move.", "The search can miss a lower structure. In the quickest 59 settled defects of a random sample, twelve further random starting structures at each charge that they held lowered the least energy at some Fermi level by over 0.1 eV in 8, in r²SCAN's first supercell, and by up to 1.3 eV (26% of that gap). This record's search had no such random structures.", "These energies are the first supercell's alone, at one k-point. ", "To scale any error here, 0.1 eV is 14% of this crystal's gap in HSE06. The tests and other runs of ours that the methods' notes cite mostly used earlier builds of the programs."], "on r²SCAN+rVV10": ["The band edges are HSE06's, by our DFT code, 0.7 eV apart, with the top placed by VASP. Aligned by the mean electrostatic potential, HSE06's valence-band top lies 0.12 eV below r²SCAN+rVV10's, and its conduction-band bottom 0.03 eV above r²SCAN+rVV10's, whose gap is 0.57 eV with the supercell's settings. Unless it is said below, a deep level stays put while those edges move, so its depth changes by that edge's shift.", "The defect's levels aren't settled, since no sure result came of the search for a distortion that traps a hole at the neutral defect.", "What follows is what came out all the same, and none of it is settled. As the Fermi level rises through the gap, the defect's charge goes from 0 to −2. (0/−2) lies 0.20 eV above the valence-band top and 0.52 eV below the conduction-band bottom. It takes more than one electron at once (negative U), and there the charge −1 lies 0.13 eV higher.", "At a charge of 0, it has 6 Se at 2.57 to 3.21 Å, where Pb had 6 Se at 3.07 Å. At a charge of −2, it has 3 Se at 2.54 to 2.62 Å and 2 Pb at 2.97 Å, where Pb had 6 Se at 3.07 Å (of which 3 Se are now 4.22 to 4.29 Å away), and lies 1.6 Å off the site.", "At a charge of +2 it can rearrange, but the best such structure that was found misses being stable by 0.44 eV where it comes nearest: it has 6 Se at 2.58 to 2.66 Å, where Pb had 6 Se at 3.07 Å.", "Formation energy, not settled: 1.10 eV with the Fermi level in mid-gap (1.41 eV at the valence-band top and 0.38 eV at the conduction-band bottom), under the conditions of growth that favour the defect most, with chemical potentials, counted from the elements at 0 K, of −0.26 eV for Pd and −0.83 eV for Pb, in equilibrium with solid PdSe from the Materials Project.", "At a charge of 0 the defect can capture an electron from the conduction-band bottom, which frees 0.38 eV. Its luminescence isn't settled, since its levels aren't, so these numbers are only for information. The atoms then rearrange, by 19.3 amu^½ Å in mass-weighted distance, and give 0.34 eV to phonons, so the emission peaks at 0.04 eV. Of that relaxation, 0.08 eV is the correction for the cell's size, mostly for the ions' polarisation beyond it. The motion and its forces are only those within the cell. An atom moves by 1.5 Å or more, even to the nearest copy of the final structure. By the forces that set off that motion, the phonons' mean energy is 10 meV, and so the Huang–Rhys factor is 34. That makes the band 0.14 eV wide at half its height in the cold, and 0.31 eV at 300 K. The two states' parabolas cross 0.00 eV up, which is the classical barrier to capture without light. Any error in HSE06's gap passes into these energies. This capture is at the level (0/−1), 0.34 eV above the valence-band top and 0.38 eV below the conduction-band bottom. That isn't among the levels above, since the state at a charge of −1 misses being stable by 0.13 eV where it comes nearest. In that state, with one unpaired electron and 53% of the atoms' spin on one Pd, it has 3 Se at 2.48 to 2.59 Å, where Pb had 6 Se at 3.07 Å (of which 3 Se are now 4.06 to 4.32 Å away), and lies 1.5 Å off the site.", "Where Pd has a partly filled d or f shell, its levels are less sure, since r²SCAN misplaces such a shell. The spin isn't settled, since with two unpaired electrons the charge of 0 lies only about 0.04 eV higher than with none. No sure result came of the search for a distortion that traps a hole at a charge of 0, so a lower state at a charge of +1 may have been missed.", "The chemical potentials rest on energies at 0 K in r²SCAN+rVV10, by our DFT code, of the elements, the host and any competing phases, each relaxed within its symmetry and searched for lower magnetic states in small cells. Those phases were picked from lists of known and predicted crystals by earlier calculations and learned potentials' estimates, so one may have been missed. Unmeasured cells that seem to be only the host with a little of the guest weren't counted.", "The formation energy depends only on the difference between the two chemical potentials, and other pairs may give the same."], "on HSE06": ["The defect's levels aren't settled, since no sure result came of the search for a distortion that traps a hole at the neutral defect. What follows is what came out all the same, and none of it is settled.", "Our DFT code then relaxed the perfect cell and six of the defect's structures in HSE06, on the same lattice but without dispersion forces. The perfect cell's atoms hardly moved. The valence-band top is the perfect cell's highest level, moved by HSE06's step from its k-point to the true top, and the gap of 0.7 eV is HSE06's by our DFT code.", "At each structure's end our DFT code searched for a lower electronic state, with the net spin free. The atoms were held in that search, so it can miss a state that is lower only once they have moved. For the states that count it found none more than 0.03 eV lower.", "As the Fermi level rises through the gap, the defect's charge goes from 0 to −2. (0/−2) lies 0.17 eV above the valence-band top and 0.55 eV below the conduction-band bottom. It takes more than one electron at once, but there the charge −1 lies 0.09 eV higher, so near that a negative U isn't shown.", "Counting from the valence-band top, the study from r²SCAN+rVV10's energies, in the same gap, has (0/−2) at 0.20 eV.", "At a charge of 0, it has 6 Se at 2.54 to 3.23 Å, where Pb had 6 Se at 3.07 Å. At a charge of −2, it has 3 Se at 2.53 to 2.62 Å and 2 Pb at 2.95 Å, where Pb had 6 Se at 3.07 Å (of which 3 Se are now 4.27 to 4.35 Å away), and lies 1.6 Å off the site.", "At a charge of +2 it can rearrange, but the best such structure that was found misses being stable by 0.50 eV where it comes nearest: it has 6 Se at 2.53 to 2.61 Å, where Pb had 6 Se at 3.07 Å.", "The defect's own relaxation in HSE06 gained 0.04 eV at +2, 0.02 eV at +1, 0.02 eV at 0, 0.03 eV at −1 and 0.01 eV at −2.", "At a charge of 0 the defect can capture an electron from the conduction-band bottom, which frees 0.46 eV. Its luminescence isn't settled, since its levels aren't, so these numbers are only for information. The atoms then move, by 19.3 amu^½ Å in mass-weighted distance, and give 0.49 eV to phonons, which is more than that, so it gives off no light. Of that relaxation, 0.09 eV is the correction for the cell's size, mostly for the ions' polarisation beyond it. The motion and its forces are only those within the cell. By the forces that set off that motion, the phonons' mean energy is 11 meV, and so the Huang–Rhys factor is 45. The two states' parabolas cross 0.00 eV up, which is the classical barrier to capture without light. Any error in HSE06's gap passes into these energies. This capture is at the level (0/−1), 0.26 eV above the valence-band top and 0.46 eV below the conduction-band bottom. That isn't among the levels above, since the state at a charge of −1 misses being stable by 0.09 eV where it comes nearest. In that state, with one unpaired electron and 51% of the atoms' spin on one Pd, it has 3 Se at 2.48 to 2.58 Å, where Pb had 6 Se at 3.07 Å (of which 3 Se are now 4.00 to 4.28 Å away), and lies 1.5 Å off the site.", "Where Pd has a partly filled d or f shell, its levels are less sure, since its starting structures and spins come from semilocal functionals, and a hybrid too can misplace such a shell. No sure result came of the search for a distortion that traps a hole at a charge of 0, so a lower state at a charge of +1 may have been missed."], "on DD-RSH-CAM": ["The defect's levels aren't settled, since no sure result came of the search for a distortion that traps a hole at the neutral defect. What follows is what came out all the same, and none of it is settled.", "Our DFT code then relaxed the perfect cell and six of the defect's structures in DD-RSH-CAM, on the same lattice but without dispersion forces. The perfect cell's atoms hardly moved. The valence-band top is the perfect cell's highest level, moved by DD-RSH-CAM's step from its k-point to the true top, and the gap of 0.5 eV is DD-RSH-CAM's by our DFT code. DD-RSH-CAM's share of exact exchange falls from 100% at short range to 6% at long range, which is the inverse of the crystal's electronic permittivity, and is half way between at 0.4 Å.", "At each structure's end our DFT code searched for a lower electronic state, with the net spin free. The atoms were held in that search, so it can miss a state that is lower only once they have moved. For the states that count it found none more than 0.03 eV lower.", "As the Fermi level rises through the gap, the defect's charge goes from 0 to −2. (0/−2) lies 0.08 eV above the valence-band top and 0.45 eV below the conduction-band bottom. It takes more than one electron at once, but there the charge −1 lies 0.01 eV higher, so near that a negative U isn't shown.", "Counting from the valence-band top, the study from r²SCAN+rVV10's energies, in HSE06's gap of 0.7 eV, has (0/−2) at 0.20 eV. That puts (0/−2) 0.52 eV below HSE06's conduction-band bottom.", "At a charge of 0, it has 6 Se at 2.56 to 3.22 Å, where Pb had 6 Se at 3.07 Å. At a charge of −2, it has 3 Se at 2.54 to 2.63 Å and 2 Pb at 2.95 to 2.98 Å, where Pb had 6 Se at 3.07 Å (of which 3 Se are now 4.24 to 4.32 Å away), and lies 1.6 Å off the site.", "The defect's own relaxation in DD-RSH-CAM gained 0.02 eV at +2, 0.01 eV at +1, 0.01 eV at 0, 0.06 eV at −1 and 0.01 eV at −2.", "Where Pd has a partly filled d or f shell, its levels are less sure, since its starting structures and spins come from semilocal functionals, and a hybrid too can misplace such a shell. No sure result came of the search for a distortion that traps a hole at a charge of 0, so a lower state at a charge of +1 may have been missed."]}, "run_times": ["HSE06 single point, with a search for lower states, in our DFT code, 2 runs (54 atoms): 352 to 479 s each on 8 vCPUs (AMD EPYC, Intel Xeon).", "HSE06 relaxation, with a search for lower states, in our DFT code, 8 runs (54 atoms): 225 to 3,061 s each on 8 vCPUs (AMD EPYC, Intel Xeon).", "HSE06 band edges of the host in our DFT code (2 atoms): 8 s on 16 vCPUs (AMD EPYC).", "DD-RSH-CAM single point, with a search for lower states, in our DFT code (54 atoms): 662 s on 8 vCPUs (Intel Xeon).", "DD-RSH-CAM relaxation, with a search for lower states, in our DFT code, 7 runs (54 atoms): 717 to 4,022 s each on 8 vCPUs (AMD EPYC, Intel Xeon).", "DD-RSH-CAM band edges of the host in our DFT code (2 atoms): 8 s on 16 vCPUs (AMD EPYC)."]}